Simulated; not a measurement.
{"formula": "NaB3O5", "space_group": "P2_1/c", "property": "relaxed structure and ground state", "method": {"name": "vdW-DF3-opt2", "program": "VASP 6.6.1", "in_general": "The crystal is relaxed with density functional theory in VASP, a plane-wave PAW code, using vdW-DF3-opt2, a nonlocal van der Waals functional, with spin. DFT starts from a learned potential's guess (PET-MAD or PET-OMat) where that lies near the starting structure, and from the starting structure too where the guess goes far. A few collinear magnetic orders are tried wherever a moment survives, and the relaxation keeps the starting symmetry unless such an order lowers it. All this is at 0 K, for perfectly ordered crystals, without zero-point energy, spin–orbit coupling or a Hubbard U. VASP gives the energies, forces and stresses, and our own optimiser moves the atoms and the cell, with the stress corrected for the finite cutoff."}, "structure": {"cell": {"a": 8.854, "b": 11.121, "c": 12.104, "beta": 89.9}, "sites": [["Na", "4e", 0.0641, 0.1657, 0.2118], ["Na", "4e", 0.3891, 0.0916, 0.0772], ["Na", "4e", 0.4055, 0.6302, 0.061], ["B", "4e", 0.0148, 0.2207, 0.9159], ["B", "4e", 0.1438, 0.6012, 0.4633], ["B", "4e", 0.2064, 0.6178, 0.6634], ["B", "4e", 0.2493, 0.1578, 0.4624], ["B", "4e", 0.2761, 0.1159, 0.6734], ["B", "4e", 0.2928, 0.5381, 0.8448], ["B", "4e", 0.3248, 0.543, 0.3093], ["B", "4e", 0.3605, 0.1674, 0.8579], ["B", "4e", 0.3647, 0.7398, 0.7861], ["O", "4e", 0.015, 0.6728, 0.4794], ["O", "4e", 0.0585, 0.6765, 0.675], ["O", "4e", 0.1135, 0.1872, 0.4004], ["O", "4e", 0.1734, 0.5727, 0.356], ["O", "4e", 0.2252, 0.5176, 0.7446], ["O", "4e", 0.2197, 0.1629, 0.5797], ["O", "4e", 0.2286, 0.5669, 0.5522], ["O", "4e", 0.3033, 0.5029, 0.1939], ["O", "4e", 0.313, 0.0405, 0.4295], ["O", "4e", 0.3026, 0.2016, 0.7563], ["O", "4e", 0.3213, 0.7132, 0.6811], ["O", "4e", 0.3542, 0.6525, 0.8683], ["O", "4e", 0.3705, 0.2518, 0.4424], ["O", "4e", 0.4006, 0.05, 0.8766], ["O", "4e", 0.4211, 0.65, 0.3137]], "relaxed_in": "vdW-DF3-opt2", "starting_structure": "a measured one from the Crystallography Open Database", "before_relaxation": {"space_group": "P2_1/c", "cell": {"a": 8.99, "b": 11.033, "c": 12.107, "beta": 90.5}, "sites": [["Na", "4e", 0.0594, 0.161, 0.2141], ["Na", "4e", 0.3858, 0.0949, 0.0805], ["Na", "4e", 0.3992, 0.63, 0.0638], ["B", "4e", 0.0154, 0.2197, 0.9165], ["B", "4e", 0.1452, 0.6018, 0.4649], ["B", "4e", 0.2049, 0.6195, 0.6643], ["B", "4e", 0.2488, 0.1577, 0.4641], ["B", "4e", 0.2773, 0.1189, 0.6741], ["B", "4e", 0.286, 0.5403, 0.8471], ["B", "4e", 0.3214, 0.5399, 0.3115], ["B", "4e", 0.3603, 0.1726, 0.8572], ["B", "4e", 0.3601, 0.7412, 0.7882], ["O", "4e", 0.0177, 0.6729, 0.4795], ["O", "4e", 0.0598, 0.6797, 0.6742], ["O", "4e", 0.1157, 0.1913, 0.4008], ["O", "4e", 0.1735, 0.5718, 0.3593], ["O", "4e", 0.221, 0.5198, 0.7472], ["O", "4e", 0.2231, 0.1664, 0.5803], ["O", "4e", 0.2273, 0.5677, 0.5546], ["O", "4e", 0.2973, 0.5009, 0.1969], ["O", "4e", 0.3031, 0.0365, 0.4326], ["O", "4e", 0.3084, 0.2056, 0.7545], ["O", "4e", 0.3193, 0.7147, 0.6837], ["O", "4e", 0.3477, 0.6555, 0.8709], ["O", "4e", 0.3723, 0.2457, 0.4408], ["O", "4e", 0.3953, 0.0541, 0.8796], ["O", "4e", 0.4169, 0.6472, 0.3163]]}}, "values": {"volume_Å3_per_atom": 11.04, "density_g_per_cm3": 2.26, "formation_energy_eV_per_atom": -2.51, "band_gap_eV": 5.12, "least_direct_gap_eV": 5.12, "magnetic_order": "none"}, "measured": ["The calculation began from the structure of COD 2107353 (Krogh-Moe, Acta Crystallographica Section B, 1972)."], "notes_on_the_results": {"notes": ["Relaxed NaB₃O₅: space group P2_1/c, 108 atoms in the primitive cell, 11.04 Å³ per atom, 2.26 g/cm³", "Neighbours: Na1 has 7 O at 2.34 to 2.84 Å. Na2 and Na3 have 6 O at 2.24 to 2.77 Å [1 more O at 3.07 to 3.12 Å]. B1, B2, B5, B6, B8 and B9 have 3 O at 1.34 to 1.41 Å. B3, B4 and B7 have 4 O at 1.44 to 1.52 Å. O1, O2, O3, O4, O7, O8, O11, O12 and O15 have 2 B at 1.36 to 1.49 Å (119 to 129° apart) and 1 Na at 2.24 to 2.48 Å. O5, O9 and O14 have 2 B at 1.36 to 1.50 Å (117 to 136° apart) and 2 Na at 2.47 to 2.77 Å. O6 and O10 have 2 B at 1.34 to 1.44 Å (121 to 138° apart) and 1 Na at 2.63 to 2.84 Å. O13 has 2 B at 1.37 and 1.52 Å (122° apart) and 2 Na at 2.39 and 2.40 Å. The shortest Na–B distance is 2.80 Å and Na–Na 3.39 Å.", "Formation energy: −2.510 eV per atom, from bcc Na (space group Im-3m), α-rhombohedral B (space group R-3m) and O₂ molecules.", "Magnetism: no moments survive from a start with parallel spins.", "Band gap (vdW-DF3-opt2): 5.12 eV, direct, at Γ."]}, "run_times": {"this_calculation": ["The learned potential PET-MAD, first guess at the structure, which DFT may not use (108 atoms): 37 s on 4 vCPUs (Intel Xeon).", "VASP, vdW-DF3-opt2 single point, 2 runs (108 atoms): 22 min (24 k-points) and 39 min (4 k-points, spin-polarised, light settings) on 32 vCPUs.", "The learned potential PET-OMat, finite-difference Hessian to precondition DFT's relaxation (108 atoms): 40 s on 4 vCPUs (AMD EPYC).", "VASP, vdW-DF3-opt2 relaxation (108 atoms, 4 k-points, 5 steps): 31 min on 32 vCPUs (AMD EPYC).", "VASP, vdW-DF3-opt2 single point with band energies (108 atoms, 12 k-points, bands at 61 k-points): 69 min on 32 vCPUs (AMD EPYC).", "Together these used 86 vCPU-hours."]}}